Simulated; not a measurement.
{"subject": "Segregation of S in place of W to the coincidence interface of tetragonal WSi2(110) with N-terminated TiN(111)", "series": ["Guests in place of W at the coincidence interface of tetragonal WSi2(110) with N-terminated TiN(111), in which the guest changes", "S in place of W at the interfaces of WSi2 (C11b), in which the other material or the faces that meet changes"], "method": "Plane-wave PAW r²SCAN, at a cutoff of 510 eV, with no spin–orbit coupling, zero-point energy or entropy. The periodic cell has 141 sites and one guest for every 0.71 nm² of the interface, 9.0 Å from its images. Its size is fixed, and its second interface, whose atoms are held, is 14.3 Å away across the WSi2. The learned potential PET-MAD proposed forms at the interface from 53 starts. r²SCAN relaxed 5 of those forms, mostly the likeliest to be lowest. The perfect crystal, in a cell of 81 sites, was searched likewise. Throughout, the perfect crystal included, the guest replaces one W atom. It may prefer another sort of site, which isn't compared here. A guest beside a vacancy wasn't tried, and a large one may lie lower there. Nor was it tried on the sites of the TiN or inside that, where it may lie lower. Relaxations ran to 0.015 eV/Å, looser than the program's default, on 6 k-points with a Gaussian smearing of 0.25 eV. Each energy is a single point on 35 k-points, at a smearing of 0.15 eV, with a search for lower electronic states, extrapolated to no smearing. In those the program solves a few k-points and interpolates to the rest, which isn't its default, and the search's trials take a coarser mesh. The other cells' meshes are about as dense. The other methods are such single points on r²SCAN's lowest structures, scaled to their own volume of WSi2: PBEsol (480 eV, lengths × 0.9988) and RPBE (480 eV, lengths × 1.011). Neighbours are an element's atoms up to 1.25 times as far as its nearest. A segregation energy is a form's energy less that of the guest's lowest form in the perfect crystal, so a negative one means that the interface binds it. The perfect crystal's lowest form was also relaxed in r²SCAN in a cell of 432 sites. That changes its lowest energy by -0.04 eV in r²SCAN, -0.03 eV in PBEsol and -0.03 eV in RPBE, and the segregation energies count from there. Whether the guest would dissolve or precipitate isn't tested.", "known_errors": "In our tests on 6 cases at interfaces, twice the area moved the lowest segregation energy by 0.04 eV on average (8% of the mean size, and at most 0.11 eV), and the change in the work of separation by 0.07 eV on average (8% of the mean size, and at most 0.18 eV). Harder searches on other potentials found a form over 0.05 eV lower, in the bulk or at the interface, in none of 20 random cases, and on the faces in 4 of 20. None of those tests had a compound wire or SiO2. In MoSi2 and WSi2 a defect's energy can converge slowly with the cell's size. So a weak binding's sign may differ at a lower coverage. ", "lab_check": "Too few measurements could be compared to pass or fail our segregation energies at interfaces. Against the only one, a loosely measured enthalpy at Al's interface with Al₂O₃, r²SCAN bound the guest too weakly, by 57% of the measured size.", "clean_interface": {"method": "r²SCAN", "surface_cells_of_wire_and_partner": [4, 9], "angle_between_their_shortest_lattice_vectors_deg": 0.2, "wire_strain_percent": 0, "partner_principal_strains_percent": [1.2, 0.4], "wire_thickness_A": 14.3, "partner_thickness_A": 9.5, "wire_atoms_in_a_full_layer": 12, "wire_atoms_added_at_the_interface": 6, "wires_outer_layers": [{"atoms": 6, "spacing_from_the_partners_first_layer_A": 1.13}, {"atoms": 12, "spacing_from_the_partners_first_layer_A": 3.4}], "pairs_across_the_interface": {"Si-N": {"shortest_A": 1.7, "within_2.18_A": {"pairs_per_nm2": 12.7, "mean_A": 1.81}}, "Si-Ti": {"shortest_A": 2.63, "within_3.25_A": {"pairs_per_nm2": 14.1, "mean_A": 2.88}}, "W-N": {"shortest_A": 2.03, "within_2.8_A": {"pairs_per_nm2": 8.5, "mean_A": 2.15}}, "W-Ti": {"shortest_A": 2.76, "within_3.86_A": {"pairs_per_nm2": 8.5, "mean_A": 2.94}}}, "work_of_separation_J_m2": 3.21, "parted_face": "The faces keep the interface's own arrangement or number of atoms, so they aren't both perfect.", "work_of_adhesion_against_a_perfect_face_J_m2": 2.51, "work_of_parting_one_layer_within_the_wire_J_m2": 4.5, "found_by": "learned potentials' searches over translations and the number of the wire's formula units, with the lowest forms relaxed in r²SCAN. The orientation and termination were chosen, and the interface was kept sharp."}, "in_the_perfect_crystal": [{"form": "in place of W", "r²SCAN": {"site_without_the_guest": {"neighbours": "10 Si at a mean 2.61 Å and 4 W at a mean 3.21 Å", "Voronoi_volume_A3": 13.4}, "guest_off_that_site_A": 0.83, "guest_to_neighbours_A": {"Si": [2.07, 2.37, 2.37, 2.38, 2.38]}, "guest_Voronoi_volume_A3": 13.5, "largest_move_of_the_host_A": 0.29, "guest_Bader_charge_e": -1.6}}], "at_the_interface": [{"form": "off its site, 0.8 Å from the plane, with one W site (the tightest) left empty 2.5 Å away", "such_places_per_nm2": 1.41, "r²SCAN": {"site_without_the_guest": {"neighbours": "3 N at a mean 2.15 Å, 4 Si at a mean 2.63 Å and 3 W at a mean 2.99 Å", "Voronoi_volume_A3": 12.7}, "guest_off_that_site_A": 2.45, "guest_to_neighbours_A": {"Si": [2.16, 2.16], "W": [2.48, 2.75], "N": [2.56, 3.09]}, "guest_Voronoi_volume_A3": 15.9, "largest_move_of_the_host_A": 0.53, "guest_Bader_charge_e": -1.28, "segregation_energy_eV": -4.55}}, {"form": "off its site, 0.7 Å from the plane, with one W site left empty 2.0 Å away", "such_places_per_nm2": 1.41, "r²SCAN": {"site_without_the_guest": {"neighbours": "9 Si at a mean 2.54 Å and 2 W at a mean 3.10 Å", "Voronoi_volume_A3": 13.2}, "guest_off_that_site_A": 2.02, "guest_to_neighbours_A": {"Si": [2.18, 2.19, 2.21], "N": [2.7, 2.8, 3.27]}, "guest_Voronoi_volume_A3": 16.8, "largest_move_of_the_host_A": 0.55, "guest_Bader_charge_e": -1.45, "segregation_energy_eV": -3.65}}, {"form": "in place of W, 0.5 Å from the plane", "such_places_per_nm2": 1.41, "r²SCAN": {"site_without_the_guest": {"neighbours": "3 N at a mean 2.15 Å, 5 Si at a mean 2.78 Å, 3 W at a mean 3.06 Å and 3 Ti at a mean 2.89 Å", "Voronoi_volume_A3": 12.8}, "guest_off_that_site_A": 0.82, "guest_to_neighbours_A": {"Si": [2.18, 2.32], "W": [2.49, 2.5], "N": [2.62, 2.66, 2.91]}, "guest_Voronoi_volume_A3": 15.2, "largest_move_of_the_host_A": 0.83, "guest_Bader_charge_e": -1.15, "segregation_energy_eV": -3.62}}], "lowest_form": {"segregation_energy_eV": {"r²SCAN": -4.55, "PBEsol": -3.73, "RPBE": -3.9}, "agreement": "The methods agree on the sign. In r²SCAN, PBEsol and RPBE the interface binds the guest. They span 0.82 eV, or 18% of the largest."}, "cohesion": {"method": "The cell is parted between its two materials by 13 Å of vacuum, with a dipole correction, and relaxed. The change in the work of separation is the guest's energy on the faces less that in its lowest form at the interface (Rice and Wang's measure), so a positive one strengthens it and a negative one embrittles it. This is ideal brittle parting, with no plasticity, and it matters only as far as the guest gathers there. r²SCAN relaxed 6 of the potential's forms on the faces. The two materials stay joined at the cell's second interface.", "lab_check": "This sort missed its lab check, of the sign of a guest's effect on adhesion. With the guest in the lowest form that counted on either face, r²SCAN (in some cases r²SCAN+rVV10) had the right sign in 12 of 13 cases where it lowers a measured adhesion, and in 6 of 11 where it raises one (3 of 11 before we found values on oxides' faces unsound, and stopped counting them). With the guest kept on the wire's face those were 9 of 13 and 9 of 11. Most of the measurements are loose, and a bare face can be far more reactive than a real one.", "doubts": ["Some of these results are doubtful; see the notes after them."], "with_the_guest_on_the_face_of_the_wire": {"form": "1.3 Å beyond the outermost plane of the face of WSi2, with one W site left empty 3.0 Å away", "r²SCAN": {"site_without_the_guest": {"neighbours": "5 Si at a mean 2.49 Å and 2 W at a mean 2.75 Å"}, "guest_off_that_site_A": 2.97, "guest_to_neighbours_A": {"Si": [2.27], "W": [2.31]}, "largest_move_of_the_host_A": 2.07, "guest_Bader_charge_e": -0.98, "change_in_work_function_eV": 0.23, "segregation_energy_eV": -8.84}, "change_in_work_of_separation_eV_per_guest": {"r²SCAN": -4.29, "PBEsol": -4.57, "RPBE": -4.35}, "at_this_coverage": {"r²SCAN": {"J_m2": -0.97, "percent_of_the_clean_work": -30.2}}, "agreement": "The methods agree on the sign. In r²SCAN, PBEsol and RPBE it lowers the work of this parting, which may not be the easiest. They span 0.28 eV, or 6% of the largest."}, "with_the_guest_on_the_face_of_the_other_material": "No form there counted, so there's no value, though that parting may be the easier one.", "notes_on_the_results": {"doubts": ["A form on the faces that relaxed about 0.2 eV lower isn't counted, since in it the guest or a host's atom moved to the other element's site.", "A form that counts on the faces moves three or more of the host's atoms by over 0.6 Å in this narrow cell, so its energy may depend on the coverage. ", "So its faces are metastable, and the value of a guest that disturbs them is unsure by up to about 0.8 eV."]}}, "structure": {"about": "The lowest form at the interface, relaxed in r²SCAN, in Å, from the guest outwards. The interface is normal to z.", "cell": [[9.029, 0.0, 0.0], [4.46, 7.851, 0.0], [0.211, 0.855, 23.809]], "atoms": "S 0.00 0.00 0.00; Si 0.42 -1.57 -1.42; Si 0.07 1.59 -1.46; W -2.04 0.07 -1.41; N 1.08 -0.09 2.32; W 2.47 0.04 -1.21; Si 2.36 0.65 1.28; Si -2.88 -0.53 0.74; N -2.13 -0.19 2.23; N -0.54 2.51 2.22; Ti -0.53 -1.09 3.18; Si -1.97 -2.59 -1.21; Si 0.71 3.29 1.19; Si -2.12 2.65 -1.21; N -0.52 -2.90 2.22; N 2.15 2.35 1.90; Si -0.90 0.69 -3.60; Si 2.46 2.63 -1.24; Si 2.58 -2.65 -0.97; Si 1.39 -0.60 -3.52; Ti 0.83 1.55 3.45; W -0.87 -1.93 -3.52; Ti -2.10 1.67 3.16; W 0.24 -3.97 -1.31; W 1.35 1.99 -3.54; Ti 2.42 -1.07 3.43; N 2.46 -2.76 2.27; N 3.77 -0.04 2.17; N -0.64 0.69 4.52; Si -4.29 -1.23 -1.22; Si -3.15 -0.63 -3.54; Si -0.92 3.34 -3.49; Si 1.40 -3.25 -3.52; N 0.88 -1.88 4.59; Ti -3.67 -1.08 3.30; Ti 1.09 -3.56 3.43; Si 3.60 0.69 -3.49; Si 4.75 1.33 -1.27; N -3.59 -3.00 2.15; W -3.17 2.01 -3.54; N 2.41 0.73 4.63; N -2.09 -1.93 4.51; Ti -2.09 -3.62 3.36; Ti 3.97 1.58 3.40; W -5.08 -1.88 1.12; Si -3.13 -3.23 -3.49; N 0.88 3.32 4.62; N -3.63 0.72 4.51; Ti 0.88 -0.18 5.77; W -4.21 -3.88 -1.24; Si 0.24 -1.27 -5.80; Si 0.25 1.36 -5.81; Si 3.59 3.29 -3.54; N -2.12 3.28 4.59; Si 4.59 3.75 1.11; Ti -2.10 -0.17 5.69; W -2.01 0.04 -5.80; N 5.30 2.58 2.21; W 2.50 0.04 -5.79; Ti -0.64 2.46 5.78; Ti -0.59 -2.81 5.77; Si -1.98 -2.57 -5.81; Si -2.04 2.66 -5.79; W -5.40 -1.92 -3.48; Ti 2.39 2.44 5.84; Si 2.53 -2.57 -5.79; N 3.86 3.31 4.57; Si 2.48 2.66 -5.81; Ti 2.44 -2.79 5.81; W 0.27 -3.88 -5.79; Ti 3.90 -0.16 5.82; N -0.64 -1.05 6.98; N -5.08 -1.91 4.61; Ti -5.12 -3.64 3.39; N 0.86 1.56 7.00; Si -4.28 -1.27 -5.78; Ti -3.60 -2.80 5.82; N -2.13 1.55 6.97; N 2.40 -1.05 7.01; Si 4.75 1.35 -5.79; N -3.61 -1.05 7.00; N 0.91 -3.66 7.00; W -4.24 -3.88 -5.77; Si -0.89 0.69 -8.08; N -2.09 -3.65 7.01; N 3.89 1.57 7.03; Si 1.39 -0.61 -8.06; Ti -0.64 0.67 8.22; Ti 5.36 2.46 5.80; W -0.86 -1.91 -8.07; W 1.36 2.02 -8.04; Ti 0.88 -1.93 8.19; Ti 2.40 0.71 8.23; Si -3.11 -0.60 -8.08; Ti -2.11 -1.93 8.24; Si -0.88 3.33 -8.05; Si 1.39 -3.22 -8.07; Si 3.61 0.69 -8.06; W -3.15 2.01 -8.04; Ti 0.87 3.30 8.32; Ti -3.67 0.70 8.21; Ti -2.18 3.29 8.28; Si -3.11 -3.22 -8.05; N 0.86 -0.19 9.37; N -5.09 -3.66 7.04; Si 3.63 3.34 -8.08; N -0.66 2.31 9.27; Ti 3.86 3.28 8.22; N -2.12 -0.17 9.44; W -5.38 -1.92 -8.04; N -0.60 -2.78 9.44; N 2.35 2.46 9.30; N 2.28 -2.74 9.27; Ti -5.13 -1.91 8.36; N 3.90 -0.20 9.29; N -3.53 -2.75 9.32; Si 0.26 1.34 -10.33; W -2.00 0.04 -10.34; Si 0.24 -1.27 -10.47; W 2.50 0.05 -10.26; Si -2.03 2.66 -10.25; Si -1.95 -2.55 -10.40; Si 2.52 -2.54 -10.33; Si 2.50 2.68 -10.32; W -0.61 -1.03 10.93; N 5.41 2.45 9.30; W 0.28 -3.87 -10.34; Si 1.58 0.23 11.04; Si -0.63 1.75 11.01; Si -4.24 -1.26 -10.31; Si 1.82 -2.43 11.00; Si 4.78 1.37 -10.28; Si -2.87 0.24 11.09; Si -2.99 -2.42 11.06; W -4.21 -3.86 -10.26; W 1.67 2.84 11.33; W -2.97 2.85 11.30; Si 3.88 1.57 11.45; Si -0.69 4.18 11.49; Si 3.85 4.22 11.09; W -5.14 -0.97 11.34"}, "run_times": ["relaxations with the learned potential PET-MAD, which propose the guest's sites, 3 runs (81 to 141 atoms): 76 to 396 s each on 16 vCPUs (Intel Xeon).", "r²SCAN relaxation, 24 runs (81 to 141 atoms): 62 to 2,643 s each on 8 vCPUs (AMD EPYC, AMD EPYC 9755, Intel Xeon).", "r²SCAN single point, with a search for lower electronic states, in the DFT code, 4 runs (81 atoms): 194 to 464 s each on 8 vCPUs (AMD EPYC).", "PBEsol stresses of the perfect crystal, for its lattice, in the DFT code (3 atoms): 22 s on 16 vCPUs (AMD EPYC).", "PBEsol single point, with a search for lower electronic states, in the DFT code, 4 runs (81 atoms): 82 to 332 s each on 8 vCPUs (AMD EPYC, Intel Xeon).", "RPBE stresses of the perfect crystal, for its lattice, in the DFT code (3 atoms): 25 s on 16 vCPUs (AMD EPYC).", "RPBE single point, with a search for lower electronic states, in the DFT code, 4 runs (81 atoms): 119 to 338 s each on 8 vCPUs (AMD EPYC, Intel Xeon).", "r²SCAN single point, with a search for lower electronic states, in the DFT code, 4 runs (141 atoms): 503 to 632 s each on 16 vCPUs (AMD EPYC, Intel Xeon).", "PBEsol single point, with a search for lower electronic states, in the DFT code (141 atoms): 239 s on 16 vCPUs (AMD EPYC).", "PBEsol single point, with a search for lower electronic states, in the DFT code, 2 runs (141 atoms): 27 to 34 s each on one H200.", "RPBE single point, with a search for lower electronic states, in the DFT code (141 atoms): 390 s on 16 vCPUs (Intel Xeon).", "RPBE single point, with a search for lower electronic states, in the DFT code, 2 runs (141 atoms): 31 to 38 s each on one H200.", "r²SCAN single point, with a search for lower electronic states, in the DFT code (141 atoms): 55 s on one H200.", "r²SCAN relaxation, 3 runs (141 to 432 atoms): 19 to 21 s each on one H100.", "r²SCAN single point, with a search for lower electronic states, in the DFT code, 4 runs (141 to 432 atoms): 51 to 91 s each on one H100.", "PBEsol single point, with a search for lower electronic states, in the DFT code, 4 runs (141 to 432 atoms): 28 to 41 s each on one H100.", "RPBE single point, with a search for lower electronic states, in the DFT code, 4 runs (141 to 432 atoms): 23 to 33 s each on one H100."]}